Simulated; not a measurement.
{"material": "amorphous Hf₀.₉Ti₀.₁O₂ on monolayer WSe₂", "family": "amorphous insulators on monolayer channels", "design": {"channel": "WSe2", "host": "Hf", "guest": "Ti", "share": 0.1, "nitrogen": 0}, "what": "one cell of amorphous Hf₀.₉Ti₀.₁O₂", "formula": "Hf30Ti3O66", "method": "Quenched from the melt with the learned potential PET-MAD, which also gave the vibrations, and relaxed with its cell in r²SCAN (our DFT code). The gap with vibrations is from one snapshot, so its difference from the gap at rest is noisy. A gap is at Γ. It passes over one filled level for every 20 anions, and up to as many empty ones that are spread over fewer than ten atoms. The optical permittivity is from r²SCAN in VASP.", "check_against_measurements": {"summary": "This method failed its check, against 20 barriers for holes by photoemission on MoS₂ and WS₂ of one or more layers. A change of insulator was 1.31 eV off (root mean square), where 0.5 was allowed and predicting no change gives 1.28. The values were 1.0 eV off, and the worst, one each of TiO₂ and ZnO, 2.5 eV. Three changes of channel on silica were 0.95 eV off, against 0.57. Six conduction edges by internal photoemission were from 0.4 eV too low to 1.4 eV too high. These figures are from before hydrogen was tethered to the anions in the melt. The channel's gap, which the barrier for electrons subtracts, is unchecked, as are the density, the permittivity and the bonds.", "properties": {}}, "caveats": ["By our own rule, a cell is partly crystallised if its cations' strongest Bragg peak is over half a perfect crystal's. Glassy ones have 0.15 to 0.4 of it, and some lie between.", "The hybrid's gaps of these glasses can miss those of real films by about 2 eV either way. Silica's is 9.9 eV against a measured 8.9 (Afanas'ev and Stesmans, 2000)."], "quench_ps": 14.4, "partly_crystallised": false, "density_g_cm3": 8.82, "optical_permittivity_zz": 4.331, "gap_ev": {"r2scan": 3.794, "hse06": 5.05, "dielectric_dependent_pbe0": 5.632, "dielectric_dependent_pbe0_with_vibrations": 5.376}, "cations": {"Hf": {"anions_around": 6.433, "median_bond_angstrom": 2.114}, "Ti": {"anions_around": 6.0, "median_bond_angstrom": 1.958}}, "largest_force_left_ev_angstrom": 0.042, "structure_from_learned_potential": {"lattice_angstrom": [[10.696, 0.0, 0.0], [0.0, 10.696, 0.0], [0.0, 0.0, 10.696]], "sites_fractional": [["Hf", 0.3432, 0.931, 0.4754], ["O", 0.8658, 0.6416, 0.2363], ["O", 0.7987, 0.4471, 0.3647], ["O", 0.2132, 0.9338, 0.1271], ["Hf", 0.407, 0.5765, 0.2636], ["Hf", 0.0882, 0.095, 0.5492], ["Hf", 0.195, 0.7628, 0.0334], ["Hf", 0.8067, 0.0889, 0.3568], ["O", 0.3262, 0.1863, 0.1167], ["O", 0.0929, 0.5089, 0.4225], ["O", 0.8011, 0.6725, 0.9785], ["Hf", 0.6921, 0.3646, 0.2256], ["O", 0.9537, 0.5773, 0.7834], ["O", 0.6799, 0.0139, 0.4755], ["O", 0.2522, 0.6745, 0.1974], ["Hf", 0.3907, 0.3262, 0.9947], ["Hf", 0.4898, 0.1534, 0.3535], ["O", 0.901, 0.1904, 0.5034], ["Hf", 0.0842, 0.4788, 0.9053], ["O", 0.2649, 0.9201, 0.9005], ["O", 0.594, 0.5208, 0.2486], ["O", 0.0408, 0.4043, 0.2238], ["O", 0.1268, 0.2629, 0.4109], ["O", 0.0909, 0.7325, 0.6011], ["O", 0.3507, 0.2789, 0.3538], ["Hf", 0.4505, 0.6769, 0.5524], ["O", 0.536, 0.7138, 0.3512], ["O", 0.2176, 0.2227, 0.6174], ["Hf", 0.6866, 0.0199, 0.0634], ["Hf", 0.2635, 0.3766, 0.517], ["Hf", 0.3758, 0.1559, 0.6957], ["O", 0.5212, 0.9862, 0.9997], ["O", 0.7003, 0.2898, 0.727], ["O", 0.5155, 0.3503, 0.854], ["Hf", 0.0548, 0.6124, 0.2489], ["Hf", 0.9357, 0.8166, 0.5117], ["O", 0.0167, 0.9411, 0.6422], ["Hf", 0.0647, 0.9445, 0.2561], ["O", 0.4403, 0.098, 0.5205], ["O", 0.2831, 0.4622, 0.9022], ["Hf", 0.2044, 0.2921, 0.2268], ["O", 0.6144, 0.7952, 0.7963], ["O", 0.079, 0.5832, 0.0524], ["O", 0.0134, 0.0912, 0.9651], ["O", 0.6452, 0.068, 0.2428], ["Ti", 0.3376, 0.6119, 0.8293], ["Hf", 0.9479, 0.2526, 0.0664], ["O", 0.8124, 0.9236, 0.9589], ["O", 0.3903, 0.7074, 0.9633], ["O", 0.0245, 0.1409, 0.7354], ["O", 0.6649, 0.8407, 0.1696], ["O", 0.254, 0.9941, 0.6431], ["Hf", 0.9574, 0.3541, 0.3987], ["O", 0.8759, 0.9792, 0.2015], ["O", 0.5702, 0.318, 0.0787], ["Hf", 0.4595, 0.8753, 0.8685], ["Hf", 0.8387, 0.7858, 0.1121], ["O", 0.762, 0.8081, 0.3992], ["O", 0.1901, 0.0072, 0.3997], ["O", 0.3091, 0.754, 0.4636], ["O", 0.5058, 0.0177, 0.7466], ["O", 0.8068, 0.8136, 0.6639], ["O", 0.3167, 0.1813, 0.8778], ["O", 0.9588, 0.9904, 0.4191], ["O", 0.3749, 0.5215, 0.4354], ["O", 0.795, 0.0607, 0.7346], ["Hf", 0.2039, 0.0829, 0.0078], ["O", 0.6891, 0.5144, 0.8099], ["Hf", 0.7804, 0.6745, 0.8025], ["Hf", 0.0305, 0.5577, 0.6084], ["O", 0.9186, 0.3401, 0.8742], ["Hf", 0.7243, 0.618, 0.3865], ["O", 0.7687, 0.1767, 0.9942], ["Hf", 0.7005, 0.3473, 0.9253], ["O", 0.0297, 0.795, 0.1273], ["O", 0.62, 0.561, 0.5408], ["O", 0.8789, 0.6316, 0.5104], ["Hf", 0.88, 0.2484, 0.6985], ["O", 0.8073, 0.4001, 0.0769], ["O", 0.3369, 0.4327, 0.1579], ["Hf", 0.1642, 0.8431, 0.7335], ["O", 0.8618, 0.2403, 0.2532], ["O", 0.4299, 0.3231, 0.6122], ["O", 0.0318, 0.8616, 0.8669], ["O", 0.1936, 0.48, 0.6612], ["O", 0.3521, 0.7665, 0.7178], ["O", 0.5273, 0.8495, 0.5437], ["O", 0.0481, 0.7766, 0.3562], ["Hf", 0.6634, 0.9416, 0.6563], ["O", 0.0911, 0.1417, 0.1797], ["O", 0.9418, 0.3915, 0.592], ["Hf", 0.5779, 0.4253, 0.6734], ["O", 0.1231, 0.3177, 0.0143], ["O", 0.4478, 0.5584, 0.7073], ["Ti", 0.6079, 0.8764, 0.3369], ["O", 0.1748, 0.6714, 0.8511], ["O", 0.45, 0.9626, 0.3207], ["Ti", 0.935, 0.9985, 0.8356], ["O", 0.6358, 0.2611, 0.3756]]}, "structure_after_r2scan": {"lattice_angstrom": [[10.492, 0.005, -0.138], [0.005, 11.079, 0.47], [-0.138, 0.47, 10.638]], "sites_fractional": [["Hf", 0.3454, 0.9372, 0.4871], ["O", 0.8736, 0.6434, 0.2489], ["O", 0.7888, 0.4466, 0.3683], ["O", 0.2201, 0.9355, 0.1424], ["Hf", 0.4114, 0.5751, 0.236], ["Hf", 0.0838, 0.0955, 0.5453], ["Hf", 0.1726, 0.7884, 0.0382], ["Hf", 0.8004, 0.1063, 0.3484], ["O", 0.3423, 0.1909, 0.1285], ["O", 0.0809, 0.5165, 0.4377], ["O", 0.7853, 0.6561, 0.9685], ["Hf", 0.704, 0.3818, 0.2089], ["O", 0.9615, 0.5549, 0.8059], ["O", 0.6884, 0.0063, 0.4774], ["O", 0.2497, 0.6802, 0.1926], ["Hf", 0.3933, 0.3306, 0.9894], ["Hf", 0.4733, 0.1546, 0.3279], ["O", 0.8976, 0.1916, 0.4978], ["Hf", 0.0876, 0.5092, 0.9457], ["O", 0.2729, 0.9152, 0.9132], ["O", 0.6019, 0.5352, 0.2322], ["O", 0.0694, 0.4392, 0.2385], ["O", 0.1208, 0.2634, 0.4051], ["O", 0.08, 0.7187, 0.6301], ["O", 0.349, 0.2884, 0.3501], ["Hf", 0.4434, 0.6722, 0.5259], ["O", 0.5299, 0.7179, 0.343], ["O", 0.215, 0.2168, 0.613], ["Hf", 0.6944, 0.002, 0.0712], ["Hf", 0.261, 0.3761, 0.5109], ["Hf", 0.3779, 0.149, 0.6908], ["O", 0.5251, 0.9689, 0.0043], ["O", 0.6832, 0.283, 0.7112], ["O", 0.5101, 0.3564, 0.8465], ["Hf", 0.0673, 0.628, 0.2711], ["Hf", 0.9362, 0.812, 0.5159], ["O", 0.0221, 0.9335, 0.6374], ["Hf", 0.0596, 0.9613, 0.2597], ["O", 0.4403, 0.1054, 0.5101], ["O", 0.2803, 0.4692, 0.9054], ["Hf", 0.1966, 0.3031, 0.2218], ["O", 0.6195, 0.7876, 0.7963], ["O", 0.0464, 0.6276, 0.066], ["O", 0.0332, 0.0797, 0.9638], ["O", 0.6416, 0.0388, 0.248], ["Ti", 0.3545, 0.6181, 0.8382], ["Hf", 0.9373, 0.2175, 0.061], ["O", 0.8229, 0.9211, 0.9638], ["O", 0.4322, 0.6853, 0.9683], ["O", 0.019, 0.1264, 0.7284], ["O", 0.6959, 0.8304, 0.1735], ["O", 0.2565, 0.9948, 0.6493], ["Hf", 0.9578, 0.3655, 0.4002], ["O", 0.8841, 0.0432, 0.1848], ["O", 0.5705, 0.3402, 0.0737], ["Hf", 0.467, 0.8631, 0.8771], ["Hf", 0.8431, 0.7604, 0.092], ["O", 0.7587, 0.8025, 0.4086], ["O", 0.1864, 0.0142, 0.4047], ["O", 0.292, 0.7681, 0.4832], ["O", 0.5058, 0.0041, 0.7419], ["O", 0.8124, 0.8113, 0.6682], ["O", 0.3277, 0.1804, 0.8793], ["O", 0.9473, 0.9915, 0.4146], ["O", 0.3653, 0.5302, 0.4132], ["O", 0.7912, 0.0491, 0.7375], ["Hf", 0.2253, 0.0807, 0.0186], ["O", 0.6957, 0.5023, 0.7911], ["Hf", 0.7737, 0.6622, 0.7913], ["Hf", 0.0292, 0.5429, 0.6231], ["O", 0.8885, 0.2861, 0.867], ["Hf", 0.7226, 0.6202, 0.3808], ["O", 0.742, 0.1712, 0.0123], ["Hf", 0.7017, 0.3385, 0.9153], ["O", 0.0169, 0.8291, 0.1354], ["O", 0.6138, 0.5559, 0.5281], ["O", 0.8725, 0.6284, 0.5266], ["Hf", 0.8646, 0.2346, 0.6909], ["O", 0.8172, 0.3958, 0.0552], ["O", 0.336, 0.4381, 0.1464], ["Hf", 0.1673, 0.8355, 0.737], ["O", 0.8765, 0.2633, 0.2512], ["O", 0.4264, 0.3203, 0.6061], ["O", 0.0394, 0.8542, 0.8765], ["O", 0.2008, 0.4685, 0.649], ["O", 0.355, 0.7728, 0.736], ["O", 0.5301, 0.8407, 0.5353], ["O", 0.0507, 0.7859, 0.3665], ["Hf", 0.6649, 0.9341, 0.6576], ["O", 0.1062, 0.1441, 0.1757], ["O", 0.9394, 0.3828, 0.5962], ["Hf", 0.567, 0.4267, 0.6662], ["O", 0.099, 0.3339, 0.0282], ["O", 0.442, 0.5664, 0.6965], ["Ti", 0.6084, 0.8813, 0.3507], ["O", 0.1878, 0.6755, 0.8767], ["O", 0.439, 0.9692, 0.3252], ["Ti", 0.9437, 0.9937, 0.8353], ["O", 0.639, 0.2434, 0.3322]]}, "run_times": ["r²SCAN and HSE06 on the channel in our DFT code, 2 runs (3 to 12 atoms): 24 to 45 s each on 16 vCPUs (AMD EPYC, Intel Xeon).", "melt, quench and vibrations of the glass with PET-MAD, 6 runs (99 atoms): 1,401 to 1,451 s each on 4 vCPUs (AMD EPYC).", "r²SCAN relaxation of the glass in our DFT code, 6 runs (99 atoms): 182 to 562 s each on 16 vCPUs (AMD EPYC).", "levels of the glass in our DFT code, once with HSE06 and twice with dielectric-dependent PBE0, 6 runs (99 atoms): 435 to 839 s each on 16 vCPUs (AMD EPYC, Intel Xeon).", "melt and quench of the film with PET-MAD, 16 runs (132 atoms): 1,565 to 3,953 s each on 4 vCPUs (AMD EPYC).", "relaxation of the sheet on the film with PET-MAD and D3, 16 runs (168 atoms): 408 to 950 s each on 4 vCPUs (AMD EPYC).", "r²SCAN+rVV10 relaxation of the stack in our DFT code, 16 runs (168 atoms): 95 to 374 s each on 16 vCPUs (AMD EPYC, Intel Xeon)."]}